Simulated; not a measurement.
{"material": "amorphous Zr₅₁Al₃₀Y₁₉ oxide", "nominal_atomic_percent": {"Al": 10.89, "O": 63.7, "Y": 6.9, "Zr": 18.51}, "how_its_cells_were_made": "The learned potential PET-MAD-S 1.6 cooled 6 melts of about 101 atoms (starting temperature 3700 to 4200 K) at 80 to 92 K/ps, with its pressure corrected to DFT's, to 45% of their starting temperature, and then to 300 K in a few ps. VASP, in r²SCAN+rVV10 without spin, then relaxed each glass's atoms and volume at 0 K. Springs kept the hot anions from pairing. So fast a quench leaves more disorder than a real glass has, and the composition may really crystallise or unmix.", "cell": "Number 4 of 6. One cell's values scatter about the glass's.", "atoms_in_the_cell": {"Al": 11, "O": 65, "Y": 7, "Zr": 19}, "structure": {"method": "A learned potential's quench, last relaxed in r²SCAN+rVV10 by our DFT code.", "cubic_cell_side_angstrom": 10.721, "positions_angstrom": {"Al": [[5.74, 6.2, 3.66], [8.95, 0.47, 7.22], [10.4, 4.05, 3.12], [9.3, 2.82, 5.23], [10.26, 2.97, 0.31], [0.85, 2.17, 7.09], [3.96, 0.04, 10.02], [8.65, 0.38, 1.31], [0.62, 8.22, 10.49], [8.68, 6.22, 4.17], [3.78, 5.52, 8.26]], "O": [[4.27, 1.89, 5.01], [7.43, 1.71, 0.83], [10.39, 2.35, 3.87], [1.62, 9.41, 3.73], [9.91, 1.24, 0.26], [9.35, 3.51, 1.72], [8.04, 3.14, 6.44], [3.48, 10.29, 8.4], [4.89, 4.26, 7.71], [8.89, 9.39, 7.5], [0.63, 9.04, 8.95], [2.46, 7.49, 2.33], [4.47, 6.35, 9.71], [7.56, 3.45, 9.13], [2.4, 3.4, 6.47], [4.45, 5.97, 2.57], [5.79, 5.3, 5.18], [4.48, 1.84, 9.85], [3.78, 9.23, 0.37], [10.06, 9.26, 4.98], [4.26, 6.88, 7.21], [5.47, 7.73, 4.55], [10.28, 4.11, 9.6], [5.95, 7.58, 1.18], [1.93, 7.08, 10.25], [3.28, 3.4, 2.79], [7.69, 0.66, 8.45], [5.79, 10.41, 9.87], [0.96, 9.47, 0.96], [9.08, 4.44, 4.29], [2.89, 5.14, 0.87], [10.09, 5.98, 7.3], [9.05, 0.92, 5.49], [7.04, 10.7, 2.72], [5.63, 3.69, 0.57], [2.68, 6.3, 4.77], [3.15, 4.01, 9.49], [8.04, 9.63, 0.4], [10.52, 3.53, 6.52], [1.24, 7.68, 6.43], [4.5, 1.07, 1.74], [8.04, 7.35, 5.5], [1.85, 1.9, 8.52], [8.68, 7.72, 2.96], [5.35, 1.63, 7.46], [4.25, 9.66, 3.08], [10.02, 7.41, 0.56], [6.17, 8.86, 7.47], [3.53, 9.36, 6.01], [9.58, 10.49, 2.71], [7.82, 5.28, 0.53], [7.28, 5.69, 2.98], [1.31, 1.14, 5.71], [7.33, 5.64, 7.59], [0.44, 5.5, 2.3], [7.5, 7.41, 9.67], [10.31, 1.22, 7.93], [6.53, 2.79, 3.58], [10.42, 6.59, 4.73], [1.25, 4.23, 4.28], [1.29, 3.22, 0.54], [6.2, 10.69, 5.21], [2.55, 0.83, 0.22], [1.83, 1.1, 3.06], [2.01, 5.66, 8.02]], "Y": [[5.99, 3.3, 5.89], [5.83, 9.71, 1.26], [6.42, 5.32, 9.64], [2.56, 8.27, 7.97], [0.19, 7.91, 2.77], [0.74, 0.4, 9.7], [7.97, 9.53, 4.32]], "Zr": [[0.15, 0.29, 4.19], [3.9, 7.05, 0.81], [1.13, 5.49, 6.05], [1.46, 5.03, 10.06], [3.63, 2.61, 8.03], [9.97, 7.9, 6.47], [2.59, 10.28, 1.95], [6.57, 1.83, 9.71], [7.26, 3.73, 1.83], [6.14, 6.88, 6.46], [8.05, 7.18, 1.02], [3.34, 8.27, 4.37], [7.47, 9.29, 9.07], [5.48, 1.06, 3.54], [2.43, 5.34, 2.91], [5.04, 10.4, 6.83], [3.45, 2.89, 0.76], [8.98, 4.34, 7.85], [2.39, 2.48, 4.49]]}}, "density": {"method": "The volume that VASP's r²SCAN+rVV10 gave after the learned potential's quench.", "known_error": "It was 4% from the measured density (root mean square) in 45 oxide glasses and dense films.", "g_per_cm3": 4.98}, "thermal_conductivity": {"method": "Calculated by the harmonic theory of Allen and Feldman, in r²SCAN+rVV10 without spin, by our plane-wave PAW DFT code. That relaxed the cell's atoms again at its volume, to 0.003 eV/Å, and found its force constants by perturbation theory, at 500 eV and Γ. They were interpolated to 4×4×4 wavevectors, with the long-ranged forces of the Born charges. A mode's diffusivity sums its couplings to the others by the heat flux, and we gave that sum's delta function a Gaussian's standard deviation of 1.2 meV, which is four spacings of the lower half of the modes. The modes have Bose–Einstein statistics, and the structure is frozen at every temperature. Anharmonicity, the long free paths of sound waves, any electrons' heat and a film's interfaces are left out.", "known_error": "It usually reads low, and it failed its check on films. For about 55 bulk oxide glasses at room temperature, it gave a median 0.8 of the measured value, and 0.65 to 1.1 for eight in ten. About a quarter of those were measured as diffusivities, which we multiplied by our own heat capacities. For 19 oxide and nitride films the median was 0.8 too, but that range was 0.5 to 1.6, and it predicted the changes between one laboratory's films no better than assuming none. In–Zn and In–Ga–Zn oxides read 0.45 to 0.75, and no oxide of Hf or Zr could be checked. Other temperatures are nearly unchecked, and the cold values can be much lower still, as Si₃N₄'s was at 100 K.", "at_300_k_w_per_m_k": 1.05, "along_x_y_and_z_at_300_k_w_per_m_k": [1.07, 1.07, 1.02], "by_temperature_w_per_m_k": {"100 K": 0.494, "150 K": 0.711, "200 K": 0.866, "250 K": 0.976, "300 K": 1.05, "400 K": 1.15, "500 K": 1.2, "600 K": 1.24}}, "dielectric_response": {"method": "Perturbation theory in r²SCAN+rVV10 by our DFT code, on a shifted 2×2×2 mesh, with the ions' part from the harmonic modes at Γ. One soft mode can dominate that part in a cell.", "known_error": "These weren't themselves checked against measurements. In 356 oxide cells both constants were a median 2% above those of a method in VASP, whose static constant erred by about 25% against measured oxides. That one was 1.6 to 1.8 times too high for five of nine films with much La or Zr, and only 0.4 to 0.6 of the four highest measured constants, those of Nb₂O₅, SrTa₂O₆, LaLuO₃ and a bismuth borate.", "electronic_dielectric_constant": 4.15, "static_dielectric_constant": 20.6, "mean_born_charges_e": {"Al": 2.93, "O": -2.38, "Y": 3.81, "Zr": 5.05}}, "run_times": ["r²SCAN+rVV10 relaxation, perturbation theory with a field and Allen–Feldman sums in our DFT code (102 atoms): 494 s on 16 vCPUs (AMD EPYC)."]}